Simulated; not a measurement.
{"formula": "Sr2FeAl3O8", "space_group": "P2_1", "property": "magnetic ground state among collinear orders", "method": {"name": "r²SCAN+U (U = 2.5 eV on Fe)", "program": "dft", "known_error": "On oxides and halides with a U in our tests, it told rightly whether a magnet has a net moment or is an antiferromagnet in 158 of 184, missed measured ordered moments by 0.3 μB on average, and gave an order to 10 of 11 that really have none. Its competing phases and elements may have used any of our builds. Put on one zero, their energies agreed within 0.13 meV per atom in nine of ten, but about one magnetic run in fifty ended in another state."}, "notes": ["The moments are spins alone, and a site's is that within a sphere whose radius is about 0.4 of its atom's shortest bond.", "A label such as O2 counts that element's sites, in the structure's order.", "In our tests on oxides, the gap in r²SCAN with a U missed measured ones by 0.5 eV on average, and was about as often too wide as too narrow."], "caution": "Some of these results are doubtful; see the notes after them.", "structure": {"cell": {"a": 5.251, "b": 8.865, "c": 8.473, "beta": 93.91}, "sites": [["Sr", "2a", 0.194, 0, 0.0315], ["Sr", "2a", 0.2528, 0.0095, 0.4869], ["Fe", "2a", 0.2941, 0.3362, 0.8093], ["Al", "2a", 0.1934, 0.6746, 0.3257], ["Al", "2a", 0.2166, 0.6808, 0.7104], ["Al", "2a", 0.2759, 0.3485, 0.205], ["O", "2a", 0.0503, 0.8009, 0.8318], ["O", "2a", 0.0933, 0.4981, 0.7323], ["O", "2a", 0.0995, 0.1588, 0.7888], ["O", "2a", 0.1118, 0.7296, 0.5155], ["O", "2a", 0.3414, 0.4977, 0.3378], ["O", "2a", 0.365, 0.4044, 0.0172], ["O", "2a", 0.3834, 0.8247, 0.268], ["O", "2a", 0.4471, 0.1833, 0.2643]], "relaxed_in": "r²SCAN+U (U = 2.5 eV on Fe)", "starting_structure": "a calculated one from the Materials Project"}, "values": {"magnetic_order": "antiferromagnetic", "kind_of_order_is_decided_in_this_method": false, "net_moment_μB_per_formula_unit": 0.0, "site_moments_μB": {"Fe": [3.77, -3.77], "O2": [0.15, -0.15], "O3": [0.15, -0.15], "O6": [0.16, -0.16], "O7": [0.14, -0.14]}, "list_of_orders": [{"order": "the ground state's order (spins opposed in none of the Fe–Fe pairs at 5.25 Å, all at 5.81 Å and all at 7.30 Å)", "energy_meV_per_magnetic_atom": -0.3}, {"order": "spins opposed in none of the Fe–Fe pairs at 5.25 Å, none at 5.81 Å and all at 7.30 Å", "energy_meV_per_magnetic_atom": -0.2}, {"order": "spins opposed in none of the Fe–Fe pairs at 5.25 Å, half at 5.81 Å and half at 7.30 Å", "energy_meV_per_magnetic_atom": -0.2}, {"order": "spins opposed in none of the Fe–Fe pairs at 5.25 Å, all at 5.81 Å and none at 7.30 Å", "energy_meV_per_magnetic_atom": -0.1}, {"order": "parallel spins", "energy_meV_per_magnetic_atom": 0}, {"order": "spins opposed in all of the Fe–Fe pairs at 5.25 Å, none at 5.81 Å and all at 7.30 Å", "energy_meV_per_magnetic_atom": 0.7}]}, "ground_state": {"method": "r²SCAN+U", "program": "dft", "energy_above_hull_meV_per_atom": 22}, "notes_on_the_results": {"notes": ["By their coarse meshes of k-points, the list's energies can be several meV off.", "The magnetic order is undecided, since the lowest states are too close to rank with confidence. One of them has a net moment of 5.0 μB per formula unit, and the values are for another. Spins are parallel out to 5.25 Å, and opposed in all of the Fe–Fe pairs at 5.81 Å and in all at 6.40 Å. The spins form alternating (010) layers, 4.4 Å apart.", "This is the lowest state found from 12 collinear starts. The list's distances and energies, per Fe, are from rougher runs with fewer k-points, on the structure relaxed from parallel spins. With the full k-points, and relaxed only where that promised a gain, this state lies 0.3 meV per Fe below parallel spins. Relaxing this order promised next to no gain, so its structure is the one to which the parallel start relaxed. The gap depends on the order: in r²SCAN+U and on the same k-points, another state, with a net moment of 5.0 μB per formula unit, has a gap that is 0.11 eV narrower. The list leaves out further states, from +0.9 up."]}}